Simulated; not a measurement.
{"formula": "Nb6MnGa", "space_group": "Pm-3", "property": "phonon-limited electrical resistivity", "method": {"name": "An attempt at harmonic phonons and their coupling to the electrons by linear response in r²SCAN, without spin–orbit coupling, and then at the Boltzmann equation, whose result our own script scales to the converged plasma energy", "program": "dft", "known_error": "In our tests it gave 0.35 to 1.6 times the measured resistivities of 37 compounds, and typically 0.85 times."}, "notes": ["The remaining notes are on the crystal's structure and ground state.", "r²SCAN can give a metal moments that are too large, or that the real one lacks, and can choose the wrong order."], "caution": "Some of these results are doubtful; see the notes after them.", "values": {"resistivity_300K_microohm_cm": null}, "structure": {"cell": {"a": 5.159}, "sites": [["Nb", "6f", 0.2452, 0, 0.5], ["Mn", "1a", 0, 0, 0], ["Ga", "1b", 0.5, 0.5, 0.5]], "relaxed_in": "r²SCAN", "starting_structure": "a calculated one from the Alexandria database"}, "ground_state": {"method": "r²SCAN", "program": "dft", "energy_above_hull_meV_per_atom": 0, "magnetic_order": "ferrimagnetic"}, "notes_on_the_results": {"notes": ["No value is given. The ground state has moments, which a run in PBEsol didn't keep, and this calculation is of the crystal without them.", "The run's numbers follow all the same. They may be far off.", "The DFT code relaxed the crystal again in r²SCAN, where its volume is 2.8% smaller. Linear response gave its harmonic phonons and their coupling to the electrons, on a mesh that stands for a supercell 15 Å wide. The electrons' smearing of 0.4 eV, with which the phonons were calculated, can hide a weak charge-density wave. For the sums over the Fermi surface, the phonons and their coupling were interpolated onto a much denser mesh.", "By the Boltzmann equation, phonons give a perfect crystal 33.7 μΩ cm at 300 K.", "Carriers, in r²SCAN: a plasma energy of 3.67 eV, 0.53 states per eV per atom at the Fermi level, and a root mean square speed of 0.40 × 10⁶ m/s. The density of states is averaged over much less than 0.1 eV, and a mean over that range differs from it.", "Scattering: λ = 0.39, and λ_tr = 0.40 with each collision counted by how much it turns the current. Half of λ_tr comes from phonons under 20.5 meV. The lifetime, by Drude's formula, is 10.8 fs.", "In μΩ cm, the resistivity is 1207 λ_tr over the square of the plasma energy in eV, times 0.94 for how fully 300 K excites the phonons, and times 1.01 for the rest: the current favours the states that scatter least, and the bands change within kT of the Fermi level. With only the temperature and the phonons' excitation changed, as in Ziman's formula, it rises by 0.371% per K at 300 K, and falls to 4.39 μΩ cm at 77 K, where that formula errs high. Half of the resistivity at 77 K comes from phonons under 18.5 meV.", "The mean free path, weighted by the current, is 4.97 nm. A square wire 8 nm wide along an edge of the cubic cell would have 48.4 μΩ cm, if its walls scatter every electron diffusely. Wires in other directions may differ: in our two tests on cubic metals, they gave up to 7% more in NiAl, and about twice as much in ReO₃.", "By Drude's formula, the resistivity is scaled from the plasma energy on the Fermi surface's mesh to the converged one. The mean free path isn't scaled, and its change with the mesh isn't given. With an eighth of the points on the mesh for the Fermi surface, the resistivity comes out 1% lower, and the wire's differs by under 1%. The full mesh's density of states is within 3% of the converged one. The phonons' own mesh wasn't refined. The phonons were calculated directly at none of the wavevectors that would double the primitive cell, so an instability there could be missed."]}, "run_times": {"this_property": ["r²SCAN single point, 2 runs (8 atoms): 6 s (5×5×5 k-mesh) and 8 s (686 k-points) on 4 vCPUs (Intel Xeon).", "r²SCAN relaxation (8 atoms, 250 k-points, 6 steps): 14 s on 4 vCPUs (Intel Xeon).", "r²SCAN DFPT electron–phonon coupling with its ground state, Boltzmann resistivity and Eliashberg equations (8 atoms, 6×6×6 k-mesh, 3×3×3 q-mesh, 16×16×16 fine k- and q-mesh): 7.1 min on 60 vCPUs (Intel Xeon).", "Together these used 7.1 vCPU-hours."]}}